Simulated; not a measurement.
{"formula": "Cr2IrPt", "space_group": "Pmm2", "property": "Mössbauer parameters", "of": {"nucleus": "193Ir"}, "method": {"name": "r²SCAN", "program": "dft", "known_error": "These runs use the DFT code's usual PAW data, as the ground state did."}, "notes": ["The hyperfine field rests on the calculated magnetic order, leaves out its orbital and dipolar parts, which can be as large, and isn't given as a value. It has hardly been tested at this nucleus, and may be several times off.", "Spin–orbit coupling is left out, which can move the gradients at and beside Ir and Pt. In our tests it moved some heavy elements' by next to nothing, and Bi's in Bi₂Se₃ by over half.", "The gradients are those of the magnetic state, whose order, uneven filling of the orbitals or slight distortion can give a site a gradient or an asymmetry that the structure's symmetry forbids.", "The remaining notes are on the crystal's structure and ground state.", "r²SCAN puts the magnetic metals Cr, Fe and Co too low in energy beside many of their compounds, so one that has been made can seem unstable, most of all where that element is among its competing phases.", "r²SCAN can give a metal moments that are too large, or that the real one lacks, and can choose the wrong order.", "r²SCAN's large moments on Cr made several metals' volumes over 5% too large in our tests."], "values": {"sites": {"Ir": {"isomer_shift_mm_per_s": 0.9, "quadrupole_splitting_mm_per_s": -1.45, "Vzz_1e21_V_per_m2": -9.04, "asymmetry": 0.52, "Vzz_axis": "along a (towards a neighbouring Ir)", "contact_hyperfine_field_T": null}}}, "structure": {"cell": {"a": 2.73, "b": 4.369, "c": 4.685}, "sites": [["Cr", "1a", 0, 0, 0], ["Cr", "1b", 0, 0.5, 0.3512], ["Ir", "1c", 0.5, 0, 0.4984], ["Pt", "1d", 0.5, 0.5, 0.8513]], "relaxed_in": "r²SCAN", "starting_structure": "a calculated one from the Alexandria database"}, "ground_state": {"method": "r²SCAN", "program": "dft", "energy_above_hull_meV_per_atom": 63, "magnetic_order": "antiferromagnetic"}, "notes_on_the_results": {"notes": ["The parameters are for atoms at rest. Velocities are for the γ ray of 73 keV. The splitting has the sign of eQVzz, for the ground level's tabulated quadrupole moment Q of +751 mb (Stone, IAEA, INDC(NDS)-0833, 2021).", "At Ir the calculation gives a contact hyperfine field of zero.", "By Löwdin's projections in the DFT code, Ir's d orbitals hold 8.01 electrons, and dxy + dx²−y² − (dxz + dyz)/2 − dz² is +0.06, with z along the axis of Vzz. These counts move charge from anions to cations, so they compare only between sites with like neighbours, and to about 0.03 electron. A positive imbalance makes Vzz more positive, but uneven p orbitals, which aren't counted, often outweigh it.", "The isomer shift is against Ir metal, from the density at the nucleus by a straight line that is fitted to the measured shifts of 7 sites. So few sites make the known error itself unsure, and five of them are complex ions, which we calculated in salts of our own choice."]}, "run_times": {"this_property": ["r²SCAN single point with electric field gradients (8 atoms, 3,510 k-points, spin-polarised): 3.0 min on 16 vCPUs (Intel Xeon).", "r²SCAN single point with electric field gradients on a coarser k-mesh as a check (8 atoms, 1,728 k-points, spin-polarised): 82 s on 16 vCPUs (Intel Xeon).", "r²SCAN single point (8 atoms, 891 k-points, spin-polarised): 42 s on 16 vCPUs (Intel Xeon).", "Together these used 82 vCPU-minutes."]}}